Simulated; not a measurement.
{"step": "Si–H → bare Si + H in a nearby bond, in a cell of charge −1", "site": "a dangling bond on Si, backed by two Si and one O", "place": "0.6 Å into the Si from interface 2, the lower (001) face of Si under HfO₂", "stack": "HfO₂ on Si(001)", "series": ["H that leaves one passivated site, to end in a nearby bond (at H122, a dangling bond on Si, backed by two Si and one O) in a stack of HfO₂ on Si(001), by the charge", "the step X–H → bare X + H in a nearby bond, in a cell of charge −1 (X is the site's own atom), at the dangling bonds in a stack of HfO₂ on Si(001)"], "model": "The clean cell has 237 atoms and is 10.9 × 10.9 Å in the plane. It repeats 17 Å of Si and 14 Å of amorphous HfO₂, with no vacuum. The cell is a periodic stack of 17 Å of Si(001), at its own r²SCAN lattice in the plane, and 14 Å of amorphous HfO₂, of about 10.0 g/cm³. The channel's two faces have 24 Si–O and 4 Si–H bonds, and 2 Si–Si between their own atoms. The film has just enough oxygen to close every shell. The learned potentials NEP89 and PET-MAD melted the film and cooled it over about 160 ps, with restraints that kept the faces' chosen bonds, the layers and a small dipole, and kept it from crystallising. It was chosen from several such quenches for a clean gap and a weak field in the channel, in r²SCAN. r²SCAN made and undid 24 defects in it, to let it settle, and relaxed its atoms and its period. A real interface has many local structures, and this is only one model.", "method": "Plane-wave PAW DFT in our DFT code, with waves that fade out about a cutoff of 510 eV and end at 561, the one k-point (¼, ¼, ¼) and 0.01 eV of Gaussian smearing. A model of springs sketched routes for this step, with its possible partners and the sides from which they meet. A learned potential followed those, and proposed 4 routes. The meta-GGA r²SCAN took a single point at each one's top, and relaxed the ends of each, with all atoms free in a fixed lattice. It ran a climbing-image nudged elastic band of five inner images on 3 of them, and the one with about the lowest top is given, with a preference for the named bonds and for low ends. The values in the screened hybrid HSE06 and the double range-separated hybrid HISS are single points on r²SCAN's structures. A charge's periodic images are removed by this study's own solution of Komsa and Pasquarello's model for layered dielectrics. A band edge is the bulk's in the same functional, lined up by the potential in its layer. Every functional's start, top and end were solved with a search for lower electronic states. This is one step at one site of one model, and another mechanism can be lower. The energies have no vibrations, tunnelling or temperature.", "known_errors": "Against 10 measured activation energies of H₂'s reaction with dangling bonds and of the H's loss, with zero-point terms, HSE06 was 0.35 eV off on average (16% of their size). That missed our marks, but beat predicting no change between like cases. The others' mean misses were: HISS 0.36 eV (17%), r²SCAN 0.39 eV (18%). At the Si and Ge of a channel, its barriers counted from H₂ in the gas were on average 0.33 eV too low (21%), and its energies to free an H atom 0.48 eV too high (18%). Some of the measured barriers count from H₂ dissolved in the oxide, which could move that first error by 0.1 eV (6%) either way. Those are all in Si, SiGe, SiC or SiO₂, and no other material's, passivant's or step's energy was checked. This stack's HSE06 barrier for holes from Si into amorphous HfO₂, as a mean over its interfaces, is 0.20 eV (8%) under the median of 6 laboratories' measurements, which span 0.6 eV. This stack's HSE06 barrier for electrons from the valence edge of Si into amorphous HfO₂, as a mean over its interfaces, is 0.07 eV (2%) under one laboratory's measurement. In 162 cases drawn at random, a wider search from another seed found a top over 0.1 eV lower in r²SCAN for 11, by up to 1.05 eV (65% of its barrier). In 124 cases, VASP's r²SCAN barrier on the same structures differed by 0.01 eV on average (0.9%).", "notes": ["The hybrids' values are single points on r²SCAN's path.", "In HSE06, HISS and r²SCAN throughout the step a carrier stays in the stack's own bands, or on atoms further from the site, so the reacting atoms have another charge than the cell's, and the energies have no correction."], "conventions": "The reaction energy is the end's less the start's. Each is this route's own local minimum, with the reactants or the products side by side, and their lowest form can lie well under it. Atoms keep their numbers in the clean stack, but for added ones and the site's own H, which follow those, and z runs across the layers. Each near atom is given in one periodic image, so a bond may cross the cell's edge. An IAO charge is an atom's charge in our DFT code's intrinsic atomic orbitals. This thin cell's gap is wider than the bulk's, so it can hold a carrier on atoms that it would leave in a thick layer.", "bonds_in_r²SCAN": {"broken": ["Si3–Si11", "Si4–H238"], "formed": ["Si3–H238", "Si11–H238"]}, "barrier_eV": {"HSE06": 2.66, "HISS": 2.92, "r²SCAN": 2.58}, "reverse_barrier_eV": {"HSE06": 0.51, "HISS": 0.61, "r²SCAN": 0.49}, "reaction_energy_eV": {"HSE06": 2.14, "HISS": 2.31, "r²SCAN": 2.09}, "agreement_of_the_functionals": {"spread_of_the_barrier": "0.34 eV, or 13% of HSE06's barrier", "all_give_the_reaction_energy_one_sign": true}, "paths": {"r²SCAN": {"distance_along_it_angstrom": [0.0, 0.79, 1.73, 2.36, 3.14, 3.93, 4.58], "uncorrected_energy_eV": [0.0, 0.28, 2.01, 2.03, 2.58, 2.2, 2.09], "lengths_angstrom": {"Si3–Si11": [2.35, 2.35, 2.37, 2.35, 2.59, 3.02, 3.09], "Si3–H238": [4.02, 3.31, 2.74, 2.53, 1.87, 1.59, 1.57], "Si4–H238": [1.49, 1.49, 1.52, 1.65, 2.13, 2.74, 3.08], "Si11–H238": [3.19, 2.8, 1.91, 1.62, 1.54, 1.63, 1.67]}}}, "hydrogen's_vibrations_in_r²SCAN": {"moving_atoms_with_all_others_held": ["H238"], "harmonic_modes_per_cm": {"start": [655, 743, 2119], "top": ["442i", 763, 1868], "end": [579, 919, 1922]}, "zero_point_energy_to_add_eV": {"barrier": {"H": -0.055, "D": -0.039}, "reverse_barrier": {"H": -0.049, "D": -0.035}, "reaction_energy": {"H": -0.006, "D": -0.004}}}, "rates": {"about": "Estimates as (kT/h) exp(−barrier/kT), with any zero-point term above, and with no entropy or tunnelling. They are for atoms that already lie as at that end, so the supply of a reactant isn't in them. A barrier under 0.15 eV has none, nor has a path with no top between its ends, or an end that is held or that lies over a dip. The isotope ratio is from the harmonic partition functions of the modes above. An error of 0.1 eV is a factor of 18 at 125 °C, and of 6 at 400 °C.", "forward at 125 °C": {"log10_per_second": {"HSE06": -20.1, "HISS": -23.3, "r²SCAN": -19.0}, "spread_in_decades": 4.3, "rate_over_that_with_D_for_every_moving_H": 1.8}, "forward at 400 °C": {"log10_per_second": {"HSE06": -6.4, "HISS": -8.3, "r²SCAN": -5.8}, "spread_in_decades": 2.5, "rate_over_that_with_D_for_every_moving_H": 1.6}, "reverse at 125 °C": {"log10_per_second": {"HSE06": 7.1, "HISS": 5.8, "r²SCAN": 7.3}, "spread_in_decades": 1.5, "rate_over_that_with_D_for_every_moving_H": 1.7}, "reverse at 400 °C": {"log10_per_second": {"HSE06": 9.7, "HISS": 8.9, "r²SCAN": 9.8}, "spread_in_decades": 0.9, "rate_over_that_with_D_for_every_moving_H": 1.5}}, "electrons_in_HSE06": {"gap of Si, eV": 1.13, "start": {"iao_charges": {"H238": -0.12, "Si4": 0.68, "Si3": 1.07, "Si11": -0.16}, "hirshfeld_spins": {"Si83": 0.03, "Si75": 0.03, "Si80": 0.03, "Si86": 0.03}}, "top": {"iao_charges": {"H238": 0.02, "Si4": 0.25, "Si3": 1.11, "Si11": 0.01}, "hirshfeld_spins": {"Si83": 0.03, "Si75": 0.02, "Si80": 0.02, "Si86": 0.02}}, "end": {"iao_charges": {"H238": -0.17, "Si4": 0.23, "Si3": 1.25, "Si11": 0.14}, "hirshfeld_spins": {"Si83": 0.03, "Si75": 0.03, "Si80": 0.03, "Si86": 0.03}}}, "ends_in_r²SCAN": {"start": [{"atom": "H238", "bonds_angstrom": {"Si4": 1.491}}, {"atom": "Si4", "bonds_angstrom": {"H238": 1.491, "O117": 1.64, "Si11": 2.319, "Si12": 2.329}, "bond_angles_degrees": [102.5, 105.6, 109.9, 111.1, 112.0, 115.1]}, {"atom": "Si3", "bonds_angstrom": {"O121": 1.615, "O118": 1.643, "Si14": 2.33, "Si11": 2.348}, "bond_angles_degrees": [100.9, 107.9, 108.0, 108.6, 110.7, 119.9]}, {"atom": "Si11", "bonds_angstrom": {"Si4": 2.319, "Si19": 2.336, "Si20": 2.345, "Si3": 2.348}, "bond_angles_degrees": [103.5, 104.4, 109.1, 112.1, 113.6, 114.3]}], "end": [{"atom": "H238", "bonds_angstrom": {"Si3": 1.566, "Si11": 1.667}, "bond_angles_degrees": [145.9]}, {"atom": "Si4", "bonds_angstrom": {"O117": 1.693, "Si11": 2.326, "Si12": 2.388}, "bond_angles_degrees": [90.8, 94.4, 96.9]}, {"atom": "Si3", "bonds_angstrom": {"H238": 1.566, "O121": 1.589, "O118": 1.611, "Si14": 2.285}, "bond_angles_degrees": [102.7, 103.8, 106.2, 113.4, 114.1, 115.0]}, {"atom": "Si11", "bonds_angstrom": {"H238": 1.667, "Si4": 2.326, "Si20": 2.329, "Si19": 2.335}, "bond_angles_degrees": [85.8, 99.8, 105.9, 117.1, 118.7, 119.4]}]}, "near_atoms_in_r²SCAN_angstrom": {"start": {"H238": [1.96, 0.9, -1.03], "Si11": [0.06, 0.1, 1.41], "Si3": [-1.1, -1.45, 0.09], "Si4": [1.31, 1.58, 0.13], "O121": [-1.81, -0.98, -1.29], "O118": [0.11, -2.49, -0.3], "O117": [0.25, 2.71, -0.41], "O134": [0.51, -0.72, -3.02], "Si19": [-1.35, 1.51, 2.64], "Si20": [1.5, -1.2, 2.71], "Hf174": [-1.49, -1.46, -3.18], "Si2": [1.32, -3.57, -0.02], "Si1": [-0.92, 3.84, -0.16], "Si14": [-2.67, -2.62, 1.36], "Si16": [-2.65, 2.83, 1.13], "O202": [0.95, 2.37, -3.21], "Si12": [2.84, 2.86, 1.32], "O155": [-0.16, -3.12, -3.11], "Hf179": [1.64, 0.58, -4.08], "O197": [2.98, -0.81, -3.53], "Si27": [0.07, 2.88, 3.96], "Si28": [2.83, 0.16, 4.07], "Si17": [-1.25, -4.04, 2.59], "O125": [4.67, -1.23, -1.4], "Si18": [1.47, 4.26, 2.62], "O181": [3.68, 2.34, -2.97], "Si6": [-4.53, -3.46, 0.17]}, "top, those over 0.1 Å from the start": {"H238": [0.0, 0.0, 0.0], "Si11": [0.2, 0.24, 1.51], "Si4": [1.48, 1.51, -0.24]}, "end, those over 0.1 Å from the start": {"H238": [-0.83, -0.34, 0.75], "Si11": [0.39, 0.45, 1.56], "Si3": [-1.27, -1.66, 0.03], "Si4": [1.44, 1.51, -0.23], "O121": [-1.94, -1.15, -1.33], "O118": [0.13, -2.43, -0.2], "Si14": [-2.73, -2.7, 1.44], "Si12": [2.79, 2.79, 1.28]}}, "other_routes_in_r²SCAN": ["Its top lies 0.14 eV over the given one's.", "Its top lies 0.18 eV over the given one's."], "run_times": ["r²SCAN relaxation in our DFT code (237 atoms): 120 s on 16 vCPUs (AMD EPYC).", "r²SCAN single point with a search for lower states in our DFT code, 4 runs (237 atoms): 243 to 848 s each on 16 vCPUs (AMD EPYC, Intel Xeon).", "sketches of the reaction's routes from a model of springs: 2 s on 2 vCPUs (AMD EPYC).", "searches for saddles and their ends with a learned potential, and not DFT (237 atoms): 38 s on one shared H100.", "r²SCAN single point in our DFT code, 4 runs (237 atoms): 106 to 144 s each on 16 vCPUs (AMD EPYC).", "r²SCAN relaxation of a reaction's end in our DFT code, 8 runs (237 atoms): 212 to 629 s each on 16 vCPUs (AMD EPYC, Intel Xeon).", "r²SCAN elastic band in our DFT code, 3 runs (237 atoms): 1,229 to 2,588 s each on 32 vCPUs (AMD EPYC, Intel Xeon).", "HSE06 single point with a search for lower states in our DFT code, 4 runs (237 atoms): 1,689 to 2,864 s each on 32 vCPUs (AMD EPYC, AMD EPYC 9755, Intel Xeon).", "HISS single point with a search for lower states in our DFT code, 3 runs (237 atoms): 2,003 to 2,264 s each on 32 vCPUs (AMD EPYC, Intel Xeon).", "HISS single point with a search for lower states in our DFT code (237 atoms): 79 s on one H100.", "r²SCAN displacements of hydrogen in our DFT code, 3 runs (237 atoms): 738 to 792 s each on 16 vCPUs (AMD EPYC 9755, Intel Xeon, Intel Xeon 6975P-C)."]}